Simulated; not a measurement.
{"formula": "MgCu2", "space_group": "Fd-3m", "property": "surface energy and work function", "of": {"face": "(1 1 1)", "terminations": ["Mg, with Cu at 0.50 Å beneath it as cut", "3 Cu, with Mg at 1.51 Å beneath it as cut"]}, "method": {"name": "r²SCAN on a slab", "program": "dft", "known_error": "In our r²SCAN tests, work functions were 0.2 eV too low on average and up to 0.7 (37 faces of 16 crystals), and five elements' mean surface energies within 21% of measurement; compounds' are untested."}, "notes": ["The surface stress is rough: in our test on one face of a metal, it went from 0.8 to 1.9 N/m with the mesh and the thickness.", "The cut breaks 42.9 Mg–Cu (2.88 Å), 14.3 Cu–Cu (2.46 Å) and 4.8 Mg–Mg (3.01 Å) bonds per nm², for the two new faces together.", "The slab's two sides differ, so its energy and stress are their means, and any pair of numbers is in the order of the terminations.", "The slab is bare and stoichiometric. A learned potential (PET-OMat) chose its cut and starting positions, from which r²SCAN relaxed it, with its middle held. A reconstruction may have been missed, and no other thickness was tried."], "values": {"mean_surface_energy_J_per_m2": 1.41, "work_function_eV": [3.92, 4.45], "mean_tensile_surface_stress_averaged_over_directions_N_per_m": 0.3, "outer_atoms_move_out_from_slab_middle_A": [{"Mg": -0.11}, {"Cu": -0.14}]}, "structure": {"origin_choice": 2, "cell": {"a": 6.958}, "sites": [["Mg", "8a", 0.125, 0.125, 0.125], ["Cu", "16d", 0.5, 0.5, 0.5]], "relaxed_in": "r²SCAN", "starting_structure": "a measured one from the Crystallography Open Database", "slab": {"atoms": 24, "thickness_A": 16.1, "surface_cell": {"a": 4.92, "b": 4.92, "gamma": 120.0}}}, "ground_state": {"method": "r²SCAN", "program": "dft", "energy_above_hull_meV_per_atom": 0, "magnetic_order": "none"}, "notes_on_the_results": {"notes": ["Another cut of this face gives 1.43 J/m², as the mean of its two sides.", "Another cut of this face gives 1.46 J/m²."]}, "run_times": {"this_property": ["The learned potential PET-OMat, first guess at the structure, which DFT may not use (6 atoms): 11 s on 4 vCPUs (AMD EPYC).", "The learned potential PET-OMat, screening and relaxations of candidate slabs, 3 runs (at most 112 atoms): from 37 s (1 face) to 1.7 min (7 faces) on 16 vCPUs (Intel Xeon), summing to 3.1 min.", "r²SCAN relaxation in a fixed cell, 8 runs (cell with vacuum, 4 steps): from 23 s (24 atoms, 64 k-points) to 1.9 min (48 atoms, 40 k-points) on 16 vCPUs, summing to 8.8 min.", "r²SCAN single point, 11 runs: from 24 s (12 atoms, 1,216 k-points) to 2.7 min (48 atoms, 77 k-points, cell with vacuum) on 16 vCPUs, summing to 11 min.", "r²SCAN single point, 3 runs (6 atoms): from 41 s (2,057 k-points) to 76 s (2,376 k-points) on 4 vCPUs (AMD EPYC), summing to 2.7 min.", "Together these used 6.3 vCPU-hours.", "These runs were for 8 cuts of its faces together."]}}